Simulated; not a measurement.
{"material": "amorphous As₃₃Sb₂₆Se₄₁", "family": "selector and phase-change alloys", "design": {"base": "Se", "second": "Sb", "second_percent": 26, "third": "As", "third_percent": 33, "fourth": null, "fourth_percent": 0}, "nominal_atomic_percent": {"As": 33.0, "Sb": 26.0, "Se": 41.0}, "method": "One cell of this glass, which learned potentials quenched from the melt and DFT then relaxed. One cell's values scatter about the glass's. The melts were cooled under a load, which was chosen to bring six trial glasses near their measured densities. So fast a quench leaves more disorder than a real glass has, and the composition may really crystallise or unmix. VASP then calculated the cells in r²SCAN+rVV10 at one k-point, without spin. A cell counts as relaxed if no force is over 0.15 eV/Å. A learned potential proposes how the ions follow a strain or a field, and directions in which it slides are pinned. That can leave one cell's modulus a fifth too high. The moduli are Voigt's averages, an upper bound. Neighbours are counted within 0.4 Å of the sum of their covalent radii but not across four-membered rings, and their means are over the atoms. The mean bond length averages each kind of bond's median. The formation energy is from the elements' crystals and molecules, whose runs had their own cutoff and k-meshes, with no correction. The electrons' responses are plain r²SCAN's. The spectrum is of independent electrons on a finer mesh, with the empty bands raised by HSE06's shift. Tauc's line is fitted where α is 100,000 to 400,000 per cm. The index is at 1550 nm, from that spectrum alone. The index leaves out the defects' absorption, below the Tauc gap or under 0.25 eV in r²SCAN. A nearly gapless cell's index can be a fifth from the others'.", "check_against_measurements": {"summary": "Against measurements on chalcogenide films and glasses, this method's mean error, and its root-mean-square error in a change, were: density 3% low and 4% (32 cases, and 1 with no value); Young's modulus 14% low and 20% (32 cases); index 7% high and 11% (18 cases); dielectric constant κ 4% high and 24% (8 cases, and 2 with no value); Tauc gap 22% low and 29% (27 cases). Over amorphous materials of all sorts, they were 1% high and 2% for 50 bond lengths, and 1% high and 13% for 53 coordination numbers. Between like materials the Tauc gap did no better than predicting no change. There were too few cases to judge dielectric constant κ. No formation energy or thermal conductivity was compared.", "properties": {"density": {"bar": "met", "least_change_taken_as_resolved": "10%"}, "Young's modulus": {"bar": "missed, with an error in a change of 20%, against a bar of 13% and 44% for predicting no change", "least_change_taken_as_resolved": "22%"}, "refractive index": {"bar": "missed, with an error in a change of 11%, against a bar of 3.5% and 22% for predicting no change", "least_change_taken_as_resolved": "13%"}, "mean bond length": {"bar": "missed, with an error in a change of 2.7% among films, against a bar of 2% and 22% for predicting no change", "least_change_taken_as_resolved": "4%"}, "mean coordination number": {"bar": "missed, with an error in a change of 13% (15% among films), against a bar of 10% and 69% for predicting no change", "least_change_taken_as_resolved": "17%"}}, "failed": {"Tauc gap, between like materials": "an error in a change of 29%, against a bar of 9% and 24% for predicting no change"}}, "atoms_in_the_cell": {"As": 34, "Sb": 26, "Se": 42}, "density_g_per_cm3": 5.046, "youngs_modulus_gpa": 20.572, "mean_coordination": 2.706, "mean_bond_length_angstrom": 2.586, "formation_energy_ev_per_atom": -0.05, "static_dielectric_constant": 24.581, "refractive_index": 3.66, "tauc_gap_ev": 0.871, "bulk_modulus_gpa": 18.304, "shear_modulus_gpa": 7.836, "electronic_dielectric_constant": 12.028, "hse06_gap_between_levels_at_gamma_ev": 1.222, "failures": [], "structure_from_the_learned_potential": {"cubic_cell_side_angstrom": 14.279, "positions_angstrom": {"As": [[5.469, 5.746, 5.452], [12.692, 9.077, 7.411], [5.101, 6.96, 1.14], [3.497, 6.481, 13.628], [2.607, 10.468, 6.628], [9.419, 11.815, 7.104], [13.337, 9.73, 5.101], [11.379, 4.529, 11.616], [0.747, 11.488, 5.368], [3.478, 3.275, 3.644], [5.95, 9.749, 5.562], [14.216, 10.833, 1.834], [14.211, 7.145, 10.883], [11.14, 6.804, 12.598], [2.466, 5.286, 2.62], [7.081, 4.147, 2.459], [2.424, 8.14, 5.849], [7.258, 11.737, 8.342], [13.489, 4.823, 10.344], [6.896, 5.467, 0.452], [0.143, 4.75, 3.039], [12.58, 1.351, 11.223], [7.334, 9.758, 9.876], [5.92, 13.052, 5.946], [8.414, 10.9, 11.821], [13.869, 12.999, 0.703], [8.969, 3.125, 1.057], [4.412, 11.471, 4.716], [0.686, 8.182, 4.076], [13.612, 10.924, 8.793], [11.742, 10.526, 2.161], [9.468, 4.62, 10.106], [9.774, 2.456, 8.957], [5.067, 2.842, 1.764]], "Sb": [[3.677, 5.675, 9.02], [13.036, 2.066, 7.94], [7.035, 0.34, 1.844], [5.364, 11.301, 2.175], [10.226, 3.103, 6.378], [3.715, 0.251, 10.689], [12.356, 5.029, 1.197], [10.293, 6.67, 8.551], [2.012, 13.977, 14.247], [4.515, 7.94, 4.214], [10.622, 13.768, 1.03], [8.637, 7.556, 0.542], [3.082, 3.925, 0.188], [8.773, 12.995, 10.199], [8.083, 10.134, 3.942], [6.658, 7.193, 7.42], [0.409, 7.467, 8.22], [14.246, 1.906, 13.282], [2.593, 9.755, 13.439], [6.474, 4.273, 12.208], [6.238, 2.856, 7.061], [2.789, 0.47, 7.14], [6.007, 11.697, 12.67], [10.788, 7.01, 4.105], [13.993, 2.216, 4.022], [13.09, 11.755, 12.732]], "Se": [[12.538, 5.495, 7.986], [1.968, 1.435, 3.002], [12.123, 8.278, 10.942], [4.554, 13.623, 1.486], [1.603, 9.909, 8.934], [5.031, 6.515, 11.832], [14.17, 0.389, 9.675], [4.854, 0.923, 5.419], [12.688, 2.063, 0.998], [13.988, 12.628, 7.158], [5.112, 10.246, 10.701], [11.038, 10.821, 14.106], [6.28, 5.127, 9.037], [7.507, 1.639, 9.015], [8.085, 2.205, 5.304], [8.207, 7.376, 3.419], [13.886, 6.167, 4.889], [11.985, 7.596, 1.842], [7.697, 13.009, 4.387], [3.753, 12.863, 8.67], [11.323, 12.671, 3.284], [11.413, 13.758, 12.074], [0.709, 2.892, 6.377], [2.388, 12.184, 12.378], [3.104, 10.068, 1.68], [4.315, 8.093, 8.433], [7.716, 1.773, 13.83], [0.151, 9.273, 14.233], [11.642, 0.675, 6.307], [9.586, 9.652, 6.022], [4.289, 2.968, 12.153], [6.165, 14.068, 11.557], [10.618, 11.315, 9.116], [8.232, 12.582, 0.776], [10.891, 4.503, 3.329], [3.457, 4.962, 6.486], [9.707, 1.425, 2.629], [9.036, 5.717, 6.499], [3.684, 2.199, 8.874], [8.867, 7.233, 12.092], [0.417, 4.386, 12.815], [6.356, 8.82, 0.237]]}}, "structure_relaxed_by_dft": {"cubic_cell_side_angstrom": 14.377, "positions_angstrom": {"As": [[5.413, 5.769, 5.39], [12.8, 9.103, 7.484], [5.194, 6.808, 1.221], [3.58, 6.479, 13.758], [2.631, 10.592, 6.467], [9.457, 11.919, 7.113], [13.381, 9.768, 5.148], [11.529, 4.642, 11.679], [0.653, 11.563, 5.335], [3.499, 3.249, 3.699], [5.881, 9.824, 5.364], [0.089, 10.885, 1.847], [14.265, 7.28, 10.933], [11.255, 6.927, 12.703], [2.459, 5.261, 2.641], [7.132, 4.143, 2.564], [2.385, 8.23, 5.804], [7.348, 11.872, 8.437], [13.512, 5.005, 10.232], [7.059, 5.403, 0.476], [0.125, 4.782, 3.11], [12.774, 1.477, 11.347], [7.495, 9.838, 9.947], [5.824, 12.97, 5.84], [8.574, 11.02, 11.883], [14.255, 13.135, 0.808], [8.959, 3.097, 1.141], [4.355, 11.513, 4.43], [0.602, 8.218, 4.055], [13.663, 11.014, 8.823], [11.948, 10.687, 2.196], [9.516, 4.68, 10.292], [9.863, 2.517, 9.129], [5.112, 2.919, 1.804]], "Sb": [[3.787, 5.785, 9.083], [13.198, 2.107, 8.103], [7.092, 0.278, 1.953], [5.327, 11.409, 1.855], [10.321, 3.168, 6.519], [3.833, 0.177, 10.696], [12.378, 5.107, 1.319], [10.22, 6.73, 8.696], [2.241, 13.96, 14.102], [4.435, 7.945, 4.101], [10.646, 13.854, 0.957], [8.712, 7.592, 0.583], [2.948, 3.964, 0.155], [8.917, 13.115, 10.237], [8.109, 10.187, 3.89], [6.642, 7.286, 7.279], [0.558, 7.692, 8.301], [14.25, 1.994, 13.6], [2.53, 9.635, 13.404], [6.442, 4.104, 12.305], [6.295, 2.856, 7.185], [2.871, 0.482, 7.161], [6.149, 11.782, 12.727], [10.795, 6.989, 4.267], [14.097, 2.252, 4.122], [13.325, 11.984, 12.912]], "Se": [[12.487, 5.555, 8.079], [1.929, 1.494, 2.977], [12.166, 8.41, 11.012], [4.354, 13.797, 1.393], [1.63, 10.083, 8.874], [5.125, 6.425, 11.963], [0.056, 0.507, 9.847], [4.929, 0.849, 5.453], [12.497, 2.119, 1.083], [13.979, 12.688, 7.133], [5.268, 10.25, 10.813], [11.224, 11.069, 14.242], [6.39, 5.242, 8.987], [7.603, 1.716, 9.162], [8.189, 2.219, 5.483], [8.248, 7.428, 3.545], [14.007, 6.185, 4.976], [12.013, 7.648, 2.037], [7.775, 13.063, 4.493], [3.835, 12.931, 8.626], [11.428, 12.817, 3.238], [11.625, 13.921, 12.139], [0.715, 2.973, 6.452], [2.525, 12.07, 12.333], [3.119, 10.064, 1.515], [4.367, 8.191, 8.437], [7.722, 1.693, 14.035], [0.059, 9.364, 14.298], [11.75, 0.748, 6.494], [9.485, 9.725, 6.066], [4.258, 2.845, 12.28], [6.305, 14.136, 11.556], [10.728, 11.361, 9.103], [8.255, 12.626, 0.776], [10.922, 4.487, 3.418], [3.456, 5.033, 6.558], [9.59, 1.303, 2.689], [9.022, 5.718, 6.63], [3.773, 2.179, 8.948], [8.962, 7.36, 12.251], [0.407, 4.491, 13.245], [6.378, 8.746, 0.333]]}}, "run_times": ["melt and quench on a learned NEP in LAMMPS, and an anneal on PET-MAD-S 1.6, 6 runs (98 to 102 atoms): 1,310 to 1,411 s each on 4 vCPUs (AMD EPYC).", "r²SCAN+rVV10 relaxation in VASP, 6 runs (98 to 102 atoms): 488 to 1,453 s each on 16 vCPUs (AMD EPYC, Intel Xeon).", "r²SCAN response to a field in VASP, 3 runs (98 to 102 atoms): 1,302 to 6,201 s each on 16 vCPUs (AMD EPYC, Intel Xeon).", "r²SCAN+rVV10 force constants in VASP, 3 runs (98 to 102 atoms): 456 to 1,061 s each on 16 vCPUs (AMD EPYC, Intel Xeon).", "r²SCAN+rVV10 elastic constants in VASP, 6 runs (98 to 102 atoms): 638 to 1,163 s each on 16 vCPUs (AMD EPYC, Intel Xeon).", "HSE06 levels in VASP, 4 runs (98 to 102 atoms): 212 to 258 s each on 16 vCPUs (AMD EPYC).", "r²SCAN optical spectrum in VASP, 4 runs (98 to 102 atoms): 411 to 770 s each on 16 vCPUs (AMD EPYC, Intel Xeon).", "r²SCAN response to a field in VASP, with no result: 4,260 s on 16 vCPUs (AMD EPYC)."]}